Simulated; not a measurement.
{"formula": "Co2NiPd8", "space_group": "C2/m", "property": "Bader charges", "method": {"name": "r²SCAN, with Bader's analysis of the density", "program": "our DFT code", "known_error": "In our tests on over 100 crystals, our DFT code's and VASP's mean charges of an element differed by 0.01 e in the median, and by about 0.3 e at most, in perchlorates, where our DFT code's match a calculation with all the electrons."}, "notes": ["Sites are numbered by element in the order of the structure's list, and are given only where an element's atoms differ by 0.05 e or more.", "A Bader charge is not an oxidation state: in a salt it's usually smaller, and in an alloy it also counts how the atoms share the space.", "Our own script averages the atoms' charges, and gives any maximum of the density on a bond between two like atoms of a non-metal or metalloid to those atoms.", "Electrons between the atoms, as in an electride, count as an atom's unless the density has a maximum there.", "The remaining notes are on the crystal's structure and ground state.", "r²SCAN puts the magnetic metals Cr, Fe and Co too low in energy beside many of their compounds, so one that has been made can seem unstable, most of all where that element is among its competing phases.", "r²SCAN can give a metal moments that are too large, or that the real one lacks, and can choose the wrong order."], "values": {"mean_charges_e": {"Co": 0.54, "Ni": 0.39, "Pd": -0.18}, "charges_of_unlike_sites_e": {"Pd1": -0.2, "Pd2": -0.17, "Pd3": -0.21, "Pd4": -0.15}, "mean_basin_volumes_Å3": {"Co": 10.9, "Ni": 11.2, "Pd": 15.2}}, "structure": {"cell": {"a": 13.732, "b": 3.887, "c": 6.011, "beta": 104.9}, "sites": [["Co", "4i", 0.2731, 0, 0.364], ["Ni", "2a", 0, 0, 0], ["Pd", "4i", 0.0965, 0, 0.4561], ["Pd", "4i", 0.1797, 0, 0.917], ["Pd", "4i", 0.3589, 0, 0.8063], ["Pd", "4i", 0.4536, 0, 0.2682]], "relaxed_in": "r²SCAN", "starting_structure": "a calculated one from the Alexandria database"}, "ground_state": {"method": "r²SCAN", "program": "our DFT code", "energy_above_hull_meV_per_atom": 27, "magnetic_order": "ferromagnetic"}, "run_times": {"this_property": ["Our DFT code, r²SCAN single point with Bader charges (11 atoms, 600 k-points, spin-polarised): 89 s on 16 vCPUs (Intel Xeon)."]}}